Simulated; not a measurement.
{"formula": "MgO", "space_group": "Fm-3m", "property": "the thermal expansion, the Grüneisen parameter, and the volume and bulk modulus when warm", "method": {"name": "quasi-harmonic phonons, starting from the crystal as relaxed in r²SCAN", "program": "The DFT code; the learned potential PET-OMAD; the learned potential PET-MAD; the learned potential PET-OMat", "settings": {"functional": "r2SCAN", "axes": false}, "run_in": "r²SCAN", "by_quantity": ["bulk modulus: r²SCAN, Reuss's bound at 300 K", "Grüneisen parameter, linear thermal expansion: r²SCAN, quasi-harmonic to first order, at 300 K", "heat capacity: r²SCAN, quasi-harmonic to first order, at constant pressure, with the electrons' part, if any, at 300 K", "mean linear thermal expansion: r²SCAN, quasi-harmonic to first order"], "in_general": "Phonons at a few wavevectors are calculated with the crystal pulled and pushed, after relaxing it in the chosen functional. Grüneisen's relation gives the expansion, at the volume of 0 K. Further anharmonicity and magnetic disorder are left out. For 50 simple crystals at 300 K, PBEsol and r²SCAN were typically 5–10% off measurement, and one time in ten a quarter off (Adachi, 2009; Corruccini and Gniewek, 1961; others). The DFT code gives the forces and stresses. Our own scripts take the compliance and the phonons by finite differences, and sum over the modes. Learned potentials, on structures that they relaxed, usually guide the choice of wavevectors and swelling.", "caveats": ["Learned potentials only chose its wavevectors and screened its stability.", "This first-order formula was chosen here over the full quasi-harmonic one because it matched measured expansions better, and this crystal may have been among those compared."]}, "caution": "Some of these results are doubtful; see the notes after them.", "structure": {"cell": {"a": 4.204}, "sites": [["Mg", "4a", 0, 0, 0], ["O", "4b", 0.5, 0.5, 0.5]], "relaxed_in": "r²SCAN", "starting_structure": "a measured one from the Crystallography Open Database"}, "values": {"mean_linear_thermal_expansion_at_300_K_by_r²SCAN_in_10⁻⁶/K": 10.7, "mean_linear_thermal_expansion_from_300_to_1000_K_by_r²SCAN_in_10⁻⁶/K": 13.0, "mean_Grüneisen_parameter_at_300_K_by_r²SCAN": 1.58, "thermal_pressure_coefficient_at_300_K_by_r²SCAN_in_MPa/K": 5.16, "Reuss_bulk_modulus_at_300_K_by_r²SCAN_in_GPa": "157.8 (and 166.8 at 0 K without vibrations)", "heat_capacity_at_constant_pressure_at_300_K_by_r²SCAN_in_J/(K·mol_of_atoms)": 18.8, "volume_at_300_K_with_vibrations_by_r²SCAN_in_Å³_per_atom": "9.44 (and 9.29 without them)", "mean_linear_thermal_expansion_at_300_K_in_the_full_quasi-harmonic_approximation_by_r²SCAN_in_10⁻⁶/K": 11.2, "share_of_the_positive_part_of_the_expansion_at_300_K_that_modes_with_a_negative_Grüneisen_parameter_cancel_by_r²SCAN_in_%": 0}, "notes_on_the_results": {"notes": ["Thermal expansion, quasi-harmonic to first order, in the DFT code with r²SCAN. The phonons are frozen waves at 2 special wavevectors, in supercells of up to 8 atoms, with the crystal pulled and pushed by up to 0.8%. The wavevectors were chosen by the learned potentials PET-OMAD and PET-MAD, which give 11.5 and 11.5 × 10⁻⁶/K for the mean coefficient, on structures that the potentials relaxed and DFT didn't. In our tests such a set typically missed a denser one's mean coefficient by 1%, and one time in ten by 4%.", "At 300 K the mean linear coefficient is 10.7 × 10⁻⁶/K. The mean coefficient is 2.4 at 100 K, 7.9 at 200 K, 12.1 at 400 K, 12.8 at 500 K, 13.5 at 700 K, 13.8 at 1000 K and 14.0 at 1300 K, and averages 13.0 from 300 to 1000 K. The modes and the stiffness are kept as at 0 K, so a real crystal's coefficient usually rises further when hot.", "At 300 K the coefficient is the mean Grüneisen parameter, 1.58, times the heat capacity, 3.27 J/(K cm³), over three times the bulk modulus, 160.4 GPa by Reuss's bound, all at the volume that zero-point motion gives at 0 K. The first two multiply to the thermal pressure coefficient, by which the pressure rises at fixed volume: 5.16 MPa/K. The full quasi-harmonic approximation, which lets the crystal soften as it swells and here, as a simplification, takes each frequency as a straight line in the strain, gives 11.2 × 10⁻⁶/K, and in insulators tends to overshoot.", "The lowest third of the modes, at 273 cm⁻¹ on average and with 88% of their kinetic energy on Mg, have a Grüneisen parameter of 1.54, and add 4.1 × 10⁻⁶/K to the mean coefficient. For the middle third (396 cm⁻¹, 64% on O) those are 1.95 and 4.4, and for the highest (517 cm⁻¹, 74% on O) 1.17 and 2.2. In our test, a finer set of wavevectors typically moved such a parameter by under 0.1, but by up to 0.4, and a frequency by up to 6%. No mode at these wavevectors has a negative Grüneisen parameter.", "Zero-point motion changes the static crystal's volume by +1.17%, and warming to 300 K by a further +0.47%, which makes 9.44 Å³ per atom. That takes the bulk modulus from the static crystal's 166.8 GPa to 157.8. The heat capacity at 300 K is 18.5 J/(K·mol of atoms) at constant volume, and 18.8 at constant pressure.", "The calculated modes' frequencies follow, in cm⁻¹ at the volume of 0 K, with each one's Grüneisen parameter under an even pressure in brackets. At q = (1/4, 1/4, 1/4), which stands for 25.0% of the zone: 2 × 182 (1.86), 327 (1.03), 2 × 381 (2.25), 677 (1.03). At q = (3/4, 1/4, 1/4), which stands for 75.0% of the zone: 281 (1.25), 327 (1.61), 405 (2.06), 431 (1.99), 450 (1.03), 559 (1.05). Here q is in the reciprocal axes of the conventional cell.", "In DFT the crystal is stable at the wavevectors that were calculated, near the volume that zero-point motion gives it, and hasn't been tested elsewhere. It is stable throughout the zone in the learned potentials PET-OMAD, PET-MAD and PET-OMat, on structures that the potentials relaxed and DFT didn't. Left out are defects, melting and other changes of phase, and any anharmonicity beyond the modes' shift with strain."], "on_the_method": {"caveats": ["The wavevectors were chosen by the learned potentials PET-OMAD and PET-MAD, which give 11.5 and 11.5 × 10⁻⁶/K for the mean coefficient, on structures that the potentials relaxed and DFT didn't. In our tests such a set typically missed a denser one's mean coefficient by 1%, and one time in ten by 4%.", "For the middle third (396 cm⁻¹, 64% on O) those are 1.95 and 4.4, and for the highest (517 cm⁻¹, 74% on O) 1.17 and 2.2. In our test, a finer set of wavevectors typically moved such a parameter by under 0.1, but by up to 0.4, and a frequency by up to 6%."]}}, "run_times": {"this_calculation": ["The learned potential PET-OMAD, relaxation, and quasi-harmonic phonons in supercells (2-atom unit cell): 35 s on 4 vCPUs (AMD EPYC).", "The learned potential PET-MAD, relaxation, and quasi-harmonic phonons in supercells (2-atom unit cell): 41 s on 4 vCPUs (AMD EPYC).", "The learned potential PET-OMat, relaxation, and quasi-harmonic phonons in supercells (2-atom unit cell): 34 s on 4 vCPUs (AMD EPYC).", "r²SCAN single point, 12 runs: from 1 s (2 atoms, 11×11×11 k-mesh) to 31 s (8 atoms, 128 k-points) on 4 vCPUs (Intel Xeon), summing to 2.1 min.", "Together these used 16 vCPU-minutes."]}}